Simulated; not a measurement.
{"conductor": "Cu (fcc)", "boundary": "Σ17 (530)[001] symmetric tilt boundary", "disorientation_deg": 28.1, "series": ["The resistance of grain boundaries in Cu (fcc): symmetric tilt about [001]", "The resistance of the Σ17 (530)[001] symmetric tilt boundary in cubic conductors"], "method": "Landauer transmission at zero bias between two semi-infinite perfect crystals, from plane-wave PAW DFT in our DFT code, in r²SCAN, PBEsol and LAK (the meta-GGA of Lebeda, Aschebrock and Kümmel), all on one structure. The junction's potential comes from a slab of 158 atoms, with about 15 Å or more of each crystal, k-points that span 38 Å or more, a Gaussian smearing of 0.1 eV and no search for lower electronic states. The program then solved that slab again with Fermi–Dirac occupations at 300 K, on k-points that it chose for an error of 1% in the resistance (90 inequivalent ones in r²SCAN, where the table of runs counts the first run's). Each crystal's potential comes from a bulk run of its own. The plane waves fade out smoothly around 450 eV in r²SCAN, 360 eV in PBEsol and 570 eV in LAK. The conductance per area, G, is averaged over the electrons' energies at 300 K, with the atoms at rest, and is summed over 589 inequivalent k-points in r²SCAN, which the program refined. With G₁ and G₂ the perfect crystals' ballistic conductances, the specific resistance is 1/G − (1/G₁ + 1/G₂)/2, a formula that takes the arriving electrons' directions to be randomised. 1 fΩ m² is 10⁻¹⁵ Ω m².", "structure_found_by": "The clean boundary is flat, ordered and at 0 K. 613 trials on interatomic potentials, ranked by the learned potential PET-MAD, proposed its forms. r²SCAN relaxed the best in a periodic bicrystal, whose boundaries are about 12 Å apart, and this is the lowest that ended soundly, or the simplest that ties with it. It was then set between two perfect crystals at r²SCAN's lattice, which were held at the offset of that bicrystal's grains, and r²SCAN relaxed the 19 Å between them again, in a slab with about 7 Å or more of each.", "tests": "On 15 ordered grain boundaries in 11 conductors, 25 Å of each crystal in the slab changed the resistance by at most 0.5%. Relaxing a region about 10 Å thicker around each of those boundaries changed its resistance by at most 2%. As a second code, SIESTA with TBtrans repeated 200 of our smaller ordered boundaries in PBEsol, on the same structures and by the same formula. Of those, 95 had a guest, and 183 were drawn at random. It gave no result on 2 more. Our DFT code's whole resistance differed from SIESTA's by a median 1.3%, and by at most 20%.", "lab_check": "This method missed its lab check. As a share of what measured polycrystals show for each boundary crossed, which is itself uncertain by up to twofold, the median resistance of clean coincidence boundaries was about 90% in Al, 20% in Cu and 20% in Ni. Against less certain measurements it was about 50% in Au and 80% in Mo. Aluminium's coherent twin resisted 9 times as much as in its one measurement, in each of two programs. Earlier studies by this method missed too, as real boundaries in bulk metals resisted more than the calculated ones.", "results": {"r²SCAN": {"specific_resistance_fOhm_m2": 0.137, "conductance_per_fOhm_m2": 1.002, "perfect_crystal's_ballistic_conductance_per_fOhm_m2": 1.16, "percent_of_channels_reflected": 13.7, "program's_estimate_of_the_k_sum's_error_in_the_conductance_percent": 0.4}, "PBEsol": {"specific_resistance_fOhm_m2": 0.135, "conductance_per_fOhm_m2": 1.006, "perfect_crystal's_ballistic_conductance_per_fOhm_m2": 1.16, "percent_of_channels_reflected": 13.6, "program's_estimate_of_the_k_sum's_error_in_the_conductance_percent": 0.4}, "LAK": {"specific_resistance_fOhm_m2": 0.141, "conductance_per_fOhm_m2": 0.9964, "perfect_crystal's_ballistic_conductance_per_fOhm_m2": 1.16, "percent_of_channels_reflected": 14.0, "program's_estimate_of_the_k_sum's_error_in_the_conductance_percent": 0.5}}, "range_across_methods_as_percent_of_their_mean": 4.2, "resistivity_that_one_such_boundary_across_a_line_every_10_nm_would_add_uOhm_cm": {"r²SCAN": 1.37, "PBEsol": 1.35, "LAK": 1.41}, "the_boundary": {"about": "In r²SCAN, for the clean boundary in the periodic bicrystal. A bond joins atoms within 3.05 Å. An atom is disturbed if its neighbours lie, as a root mean square, over a tenth of the shortest bond from their places in either grain.", "lattice_constants_A": [3.576, 3.576, 3.576], "energy_J_m2": 0.918, "excess_volume_A3_per_A2": 0.29, "repeat's_area_A2": 37.3, "the_boundary's_plane_is": "a glide plane", "disturbed_atoms_per_nm2": 32.2, "net_bonds_missing_per_nm2": 16.1, "shortest_distances_A": {"bicrystal": {"Cu–Cu": 2.28}, "bulk": {"Cu–Cu": 2.53}}}, "its_electrons": {"method": "r²SCAN", "percent_reflected_at_0.15_eV_below_the_Fermi_level_at_it_and_0.15_eV_above": [13, 14, 15], "least_and_most_Bader_charge_e": {"between_the_crystals": {"Cu": [-0.08, 0.06]}, "in_the_lower_crystal": {"Cu": 0.0}}}, "structure": {"repeat_in_the_plane_A": [[3.5757, 0.0, 0.0], [0.0, 10.4247, 0.0]], "lower_crystal": {"fills_the_heights_below_A": 2.904, "vectors_A": [[-3.5757, 0.0, 0.0], [0.0, -10.4247, 0.0], [1.7878, -3.9859, 0.3066]], "atoms_A": [["Cu", 1.788, 7.819, 6.124]]}, "atoms_between_A": [["Cu", 1.788, 5.976, 3.055], ["Cu", 0.0, 1.997, 3.356], ["Cu", 1.788, 8.43, 3.67], ["Cu", 0.0, 4.445, 3.989], ["Cu", 1.788, 0.463, 4.273], ["Cu", 0.0, 6.897, 4.589], ["Cu", 1.788, 2.918, 4.904], ["Cu", 0.0, 9.349, 5.203], ["Cu", 1.788, 5.363, 5.514], ["Cu", 0.0, 1.391, 5.794], ["Cu", 1.788, 7.815, 6.128], ["Cu", 0.0, 3.828, 6.462], ["Cu", 1.788, 10.275, 6.713], ["Cu", 0.0, 6.29, 7.037], ["Cu", 1.788, 2.309, 7.369], ["Cu", 0.0, 8.729, 7.661], ["Cu", 1.788, 4.747, 7.968], ["Cu", 0.0, 0.793, 8.205], ["Cu", 1.788, 7.211, 8.606], ["Cu", 0.0, 3.195, 8.962], ["Cu", 1.788, 9.651, 9.137], ["Cu", 0.0, 5.706, 9.444], ["Cu", 1.788, 1.701, 9.886], ["Cu", 0.0, 8.114, 10.185], ["Cu", 1.788, 4.109, 10.409], ["Cu", 0.0, 0.187, 10.518], ["Cu", 1.788, 6.652, 11.176], ["Cu", 1.788, 9.131, 11.594], ["Cu", 0.0, 2.497, 11.642], ["Cu", 0.0, 5.098, 11.718], ["Cu", 0.0, 10.31, 12.777], ["Cu", 0.0, 7.709, 12.853], ["Cu", 1.788, 3.919, 12.901], ["Cu", 1.788, 1.44, 13.319], ["Cu", 0.0, 5.4, 13.978], ["Cu", 1.788, 9.322, 14.087], ["Cu", 0.0, 2.901, 14.311], ["Cu", 1.788, 6.913, 14.609], ["Cu", 0.0, 0.494, 15.051], ["Cu", 1.788, 4.439, 15.358], ["Cu", 0.0, 8.407, 15.533], ["Cu", 1.788, 1.999, 15.89], ["Cu", 0.0, 6.006, 16.29], ["Cu", 1.788, 9.959, 16.527], ["Cu", 0.0, 3.517, 16.834], ["Cu", 1.788, 7.521, 17.127], ["Cu", 0.0, 1.077, 17.459], ["Cu", 1.788, 5.063, 17.782], ["Cu", 0.0, 9.041, 18.033], ["Cu", 1.788, 2.602, 18.367], ["Cu", 0.0, 6.603, 18.701], ["Cu", 1.788, 0.151, 18.981], ["Cu", 0.0, 4.137, 19.293], ["Cu", 1.788, 8.131, 19.592], ["Cu", 0.0, 1.685, 19.906], ["Cu", 1.788, 5.675, 20.222], ["Cu", 0.0, 9.657, 20.506], ["Cu", 1.788, 3.218, 20.825], ["Cu", 0.0, 7.21, 21.139], ["Cu", 1.788, 0.763, 21.44]], "upper_crystal": {"fills_the_heights_above_A": 21.591, "vectors_A": [[3.5757, 0.0, 0.0], [0.0, 10.4247, 0.0], [-1.7878, 3.9859, 0.3066]], "atoms_A": [["Cu", 1.788, 2.606, 18.371]]}}, "run_times": ["r²SCAN relaxation between two leads, in our DFT code (106 atoms): 10 s on one H200.", "r²SCAN transmission in our DFT code (158 atoms): 301 s on one H200.", "PBEsol transmission in our DFT code (158 atoms): 200 s on one H200.", "LAK transmission in our DFT code (158 atoms): 314 s on one H200."]}